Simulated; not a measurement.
{"formula": "Ba3SiO5", "space_group": "I4/mcm", "property": "point defect", "of": {"defect": "Ho on Ba's site", "site": ["Ba", "8h", 0.1824, 0.6824, 0]}, "method": {"name": "HSE06 supercell at one k-point, with the atoms held where r²SCAN left them after a search in PBEsol, and corrected for its size, with the 4f electrons of Ho held in the core, as many as Ho³⁺ has", "program": "VASP 6.6.1, with our DFT code for the band gap and the permittivities, and pydefect 0.10.1 for the correction", "known_error": "This sort of defect wasn't checked systematically, but donors' levels deeper than 0.1 eV were 0.3 eV from measured ones on average, and anion vacancies' 0.5 eV; any level at which the 4f shell of Ho gains or loses an electron is missing, and so is any charge that needs one."}, "notes": ["Charges from +1 to −1 were calculated, in a supercell of 72 atoms whose images lie 10.3 Å apart. There, at one mean-value k-point, away from Γ, VASP relaxed nine defect structures with PBEsol, and then, with r²SCAN, the best at each charge that the defect held. A relaxation stops, often at its first step in the second functional, once it is predicted to gain under 4 meV more in the first or 8 meV in the second, and that gain is counted. One that runs out of steps may have up to 50 meV left. The size correction (after Kumagai and Oba) uses a static permittivity of 20 to 28 by axis. Of two sites it is on the one that is lowest at a charge of +1, by 0.79 eV in PBEsol. Its other charges were started only there, and on another site its levels may differ.", "The 4f electrons of Ho are held in the core, so any band edge, level or trapping that they would bring is left out.", "The remaining notes are on the crystal's structure and ground state.", "The gap in r²SCAN is typically 20 to 30% too narrow, by our tests."], "caution": "Some of these results are doubtful; see the notes after them.", "structure": {"cell": {"a": 7.299, "c": 11.273}, "sites": [["Ba", "4a", 0, 0, 0.25], ["Ba", "8h", 0.1824, 0.6824, 0], ["Si", "4b", 0, 0.5, 0.25], ["O", "4c", 0, 0, 0], ["O", "16l", 0.1272, 0.6272, 0.3373]], "relaxed_in": "r²SCAN", "starting_structure": "a measured one from the Crystallography Open Database"}, "values": {"host_band_gap_eV": 5.01, "stable_charges": [1, 0], "further_charges_may_be_stable": true, "transition_levels": [{"charges": "+1/0", "above_valence_band_eV": null, "below_conduction_band_eV": null}]}, "ground_state": {"method": "r²SCAN", "program": "our DFT code", "energy_above_hull_meV_per_atom": 0, "magnetic_order": "none"}, "notes_on_the_results": {"notes": ["VASP then ran HSE06 on two of the defect's structures and on the perfect cell, with the atoms held. Those are the states that were stable in r²SCAN or might become so, and the hybrid hasn't tested any other charge. The valence-band top is the perfect cell's highest level, moved by r²SCAN's step from its k-point to the true top, and the gap of 5.0 eV is HSE06's by our DFT code.", "A carrier is widely spread in the hybrid. In so small a cell its exchange with itself and the size correction then make its level too deep, so that isn't settled.", "As the Fermi level rises through the gap, the defect's charge goes from +1 to 0. (+1/0) isn't settled, and came out 4.63 eV above the valence-band top and 0.39 eV below the conduction-band bottom. No negative state was found to be stable in the gap (but no starting structure put a second electron into the first one's distortion).", "Counting from the valence-band top, the study from r²SCAN's energies, in the same gap, has (+1/0) at 4.40 eV. That study's energy at a charge of 0 isn't plain r²SCAN's, whose self-interaction tends to spread a carrier. The trapped electron's energy is taken from its orbital, as calculated in the same structure without that carrier. Not all of that study's levels are settled.", "At a charge of +1, it has 6 O at 2.21 to 2.39 Å, where Ba had 8 O at 2.67 to 2.94 Å, and lies 0.4 Å off the site, and 3 O atoms have moved 0.6 to 0.7 Å towards the defect's site. At a charge of 0, with one unpaired electron and 41% of the atoms' spin on one Ba, it has 6 O at 2.23 to 2.35 Å, where Ba had 8 O at 2.67 to 2.94 Å, and lies 0.4 Å off the site, and 3 O atoms have moved 0.6 to 0.8 Å towards the defect's site.", "At a charge of 0 a carrier has a wide orbital, which in so small a cell gains up to 0.11 eV too much by exchange with itself, so it may be bound that much less. With self-interaction taken out, the study in r²SCAN traps an electron 0.62 eV from the conduction-band bottom, at a charge of 0. Methods can differ by half an eV or more on such a carrier, even on one structure.", "Places off the site weren't searched at a charge of +1, and so small an ion may lie lower at one. Only the nearest neighbours are listed, so longer bonds may be left out.", "HSE06 often makes so wide a gap too narrow, by a few tenths of an eV or, in the widest, by over 2 eV, so levels may lie further from one edge or both than is given, and one just inside the true gap may be missed."]}, "run_times": {"this_property": ["Our DFT code, r²SCAN single point (18 atoms, 32 k-points): 8 s on 4 vCPUs (AMD EPYC).", "Our DFT code, HSE06 single point with band energies (18 atoms, 16 k-points, bands at 1 k-point): 31 s on 16 vCPUs (AMD EPYC).", "Our DFT code, r²SCAN single point with band energies (18 atoms, 75 k-points, bands at 4 k-points): 6 s on 4 vCPUs (AMD EPYC).", "Our DFT code, r²SCAN DFPT Γ-point phonons, permittivity and Born charges with their ground state (18 atoms, 32 k-points, 32-point k-mesh for the density and further k-points of its own for the field's response): 26 s on 16 vCPUs (AMD EPYC).", "pydefect, finite-size charge corrections, 17 runs: 2 to 4 s each on 4 vCPUs, summing to 48 s.", "Its runs, timed or not, include those on the perfect crystal, and the semilocal search for the defect's structures."]}}